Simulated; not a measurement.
{"subject": "A step of wet etching: the Si–Si bond of Si(SiH₃)₂(OH)–SiH₃, attacked in water by HOCl, as an oxidant, with 3 further water molecules", "context": "The cluster is a free molecule that stands for one site of silicon, with no lattice to hold it. The etchant is met in hypochlorite baths. Clusters and etchants are crossed systematically, so this needn't be a workable etch, and one step's rate isn't a film's etch rate.", "cluster_smiles": "O[Si:1]([SiH3])([SiH3])[SiH3:2]", "etchant_smiles": "[OH:3][Cl:4]", "numbered_atoms": "1 is the centre, 2 leaves it, and 3 or an atom like it attacks, and parts from 4. Protons on N, O, S and halogens are free to move, so the names are of the starting forms.", "total_charge": 0, "method": {"search": "A learned potential (OrbMol-v2), with a correction for the solvent that we fitted to DFT, searched at random for the complexes, intermediates and saddles, with protons passing directly or by way of the other molecules. It kept only paths on which the named etchant breaks the named bond, though a water may bind the centre too, and which leave the cluster's other bonds whole. So an attack by another of the molecules, on another bond or on a capping group may be faster. Most of that search ran on a quicker network that we taught to copy the potential, which then refined the lowest. All structures are closed shells, so no path by way of radicals, or of the solid's own electrons and holes, was searched.", "structures_and_vibrations": "B3LYP-D4 in PySCF, in a C-PCM continuum of water with SMD's radii (but at least 2 Å for metals), then converged the lowest candidates, followed each saddle downhill to both its ends by relaxations in short steps, and gave the vibrations, by differences of its forces. Its basis is def2-SVP on H to F, and def2-TZVP on heavier atoms without the main groups' f functions, with diffuse functions on N, chalcogens and halogens. Every structure, vibration and energy here is from DFT or beyond. ", "energies": "Final energies are single points by PySCF, in the def2-TZVPD basis with density fitting, in SMD's continuum of water at 25 °C, with SMD18's radii for Br and I and at least 2 Å for each metal. Elements past Kr have def2's scalar-relativistic core potentials, and there is no other relativity, no spin–orbit coupling and no counterpoise correction. The second continuum is C-PCM, with 1.2 times the van der Waals radii (1.32 Å for H, and at least 2.4 Å for metals) and no surface tensions. The values in a vacuum are on the same structures. There most ions with two or more negative charges don't bind their last electrons, which only the basis holds in. CCSD(T) is a composite estimate of its basis limit in a vacuum, with ωB97M-V's solvation energy added: Hartree–Fock in quadruple zeta, MP2's correlation extrapolated from triple and quadruple zeta (both by PySCF), and Psi4's DLPNO-CCSD(T) less its local MP2 in triple zeta, with its normal cut-offs, but for a tight one on pairs and looser ones on triples. The bases are jun-cc-pV(n+d)Z for H, B to F and Al to Cl, cc-pwCVnZ for the d block, and aug-cc-pwCVnZ less its highest diffuse shell for the heavier p block, with core potentials from Cu on. The d block's outer cores and the heavier p block's d shells are correlated, and other cores are frozen. On 14 small reactions of ours, the local approximation was 0.014 eV (0.6% of their mean size) from canonical CCSD(T) on average, and at most 0.04 eV (3%), and bound every complex a little too weakly.", "charges_and_bond_orders": "Charges, Wiberg's bond orders (both in intrinsic atomic orbitals) and frontier levels are ωB97M-V's in SMD. Atoms are numbered by their lines in that point's own structure, and angles are in degrees.", "free_energies": "A free energy adds to each method's energy the zero-point and thermal terms of a rigid rotor and harmonic oscillator, with Grimme's free-rotor entropy for soft modes, at 1 mol/L. Each state is the lowest arrangement that was found for it, with no symmetry number or entropy of conformers, so values are for one bond. Changes of conformer and of hydrogen bonds, the moves of protons away from an intermediate's centre or within the reactants' and products' complexes, and a metal's uptake of water are all taken to be fast.", "barriers_and_rates": "The barrier is the largest rise in free energy along the path, from the separate reactants, their complex, or any intermediate that is reached before that rise's top. B3LYP-D4, with estimated thermal terms, judges which minima off the path are so reached. But where such a minimum seemed deep enough to raise the barrier, and its way in lay within about 30 kJ/mol of that top, ωB97M-V at 25 °C settles it for all methods. Every method's barrier is along the path that is lowest by ωB97M-V, which needn't be its own lowest. Rates are Eyring's, with no tunnelling or recrossing. The continuum is that of pure water at 25 °C at every temperature, which is a rough stand-in for a hot or concentrated bath, and its own entropy is counted in the energy. Bringing molecules together costs a gas's entropy here, so a barrier from the separate reactants probably grows too fast with temperature, by roughly 15 kJ/mol in 100 K, and these rates give no reliable activation energy."}, "known_errors": "These calculations missed their check against measurements, in every method. On 31 measured rates of molecules in water, ωB97M-V's barriers are 13 kJ/mol (17%) off on average, which is over a hundredfold in rate. It orders 49 of 53 clearly different pairs of molecules' rates rightly, but its differences are about as far off as the measured ones are large. Against 19 etch rates of Si, Ge and their compounds, each taken as one site's barrier, it's 27 kJ/mol (30%) off, and orders only 16 of 21 clear pairs rightly, so it doesn't predict selectivities. Its 22 activation energies are 30 kJ/mol (51%) too low on average. No molecule tested an oxidation, fluoride's attack on Si, or any bond of Si or Ge but Si–O, and nothing tested HfO₂, ZrO₂, a low-k film or any III–V compound but AlN. For Si–Si and Si–H bonds, ωB97M-V's barriers are 4 kJ/mol (5%) off on average against five etch rates of silicon, in baths with no oxidant. The products' complex is the lowest oxidised form that was found, which may lie further steps beyond the last saddle. The search sought only the transfer of the oxidant's O, and not of its Cl, which may be much faster. In our own tests, three new searches in place of the one, with an earlier and less thorough way of following them up, moved 102 barriers by 4 kJ/mol (6%) on average, 13 of them by over 10, and by at most 26. Converging and vibrating the structures again in a triple-zeta basis on every atom moved 21 smaller cases' barriers by 1.2 kJ/mol (1.4%) on average, and by at most 4. The forces leave out the grid's response. Adding it, on a finer grid, moved 34 structures' free energies by 0.3 kJ/mol on average (0.4% of a typical barrier), and by at most 3.", "separate_reactants": {"about": "The zero of every level is the cluster alone at 1 mol/L, and the etchant together with its waters at 1 mol/L, each in the continuum.", "cluster": {"centre": "Si2", "centre's_charge": 0.52, "centre's_neighbours": [{"atoms": "Si2–Si5", "group": "SiH₃, which leaves", "length_ang": 2.355, "bond_order": 0.95, "charge": 0.36}, {"atoms": "Si2–O1", "group": "OH", "length_ang": 1.682, "bond_order": 0.74, "charge": -0.9, "hydrogen_bonds_accepted": 0, "angle_from_the_leaving_atom": 111}, {"atoms": "Si2–Si3", "group": "SiH₃", "length_ang": 2.348, "bond_order": 0.97, "charge": 0.39, "angle_from_the_leaving_atom": 110}, {"atoms": "Si2–Si4", "group": "SiH₃", "length_ang": 2.355, "bond_order": 0.95, "charge": 0.36, "angle_from_the_leaving_atom": 109}], "highest_filled_eV": -9.275, "lowest_empty_eV": 0.667}, "etchant_with_its_waters": {"molecules": "HOCl + 3 H₂O", "highest_filled_eV": -10.397}}, "mechanism": "oxidation in one step", "lowest_path_found": [{"point": "the reactants' complex", "molecules": "Si₄H₁₀O + HOCl + 3 H₂O", "free_energy_at_25_C_kJ_per_mol": {"ωB97M-V": 23.5, "PBE0-D3(BJ)": 17.9, "r²SCAN-D4": 20.8, "LC-ωPBE-D3(BJ)": 20.9, "ωB97M-V in C-PCM": 25.6}, "energy_without_thermal_terms_by_ωB97M-V_kJ_per_mol": -33.3, "centre": "Si2", "centre's_charge": 0.49, "centre's_neighbours": [{"atoms": "Si2–Si5", "group": "SiH₃, which leaves", "length_ang": 2.355, "bond_order": 0.96, "charge": 0.35}, {"atoms": "Si2–O1", "group": "OH", "length_ang": 1.68, "bond_order": 0.73, "charge": -0.88, "hydrogen_bonds_accepted": 1, "angle_from_the_leaving_atom": 112}, {"atoms": "Si2–Si3", "group": "SiH₃", "length_ang": 2.355, "bond_order": 0.96, "charge": 0.37, "angle_from_the_leaving_atom": 109}, {"atoms": "Si2–Si4", "group": "SiH₃", "length_ang": 2.349, "bond_order": 0.97, "charge": 0.39, "angle_from_the_leaving_atom": 109}]}, {"point": "saddle 1", "what": "Between the two ends of its descents, Si2–O6 forms, Si5–O6 forms, Si2–Si5 breaks, O6–Cl7 breaks, H26 moves from O10 to O9 and H27 moves from O6 to O10.", "unstable_mode_per_cm": "361i", "that_mode_mostly_changes": ["O9–H26", "O10–H26"], "free_energy_at_25_C_kJ_per_mol": {"ωB97M-V": 76.1, "PBE0-D3(BJ)": 66.7, "r²SCAN-D4": 52.7, "LC-ωPBE-D3(BJ)": 83.5, "ωB97M-V in C-PCM": 82.8}, "energy_without_thermal_terms_by_ωB97M-V_kJ_per_mol": 24.6, "centre": "Si2", "centre's_charge": 0.69, "centre's_neighbours": [{"atoms": "Si2–Si5", "group": "SiH₃, which leaves", "length_ang": 2.377, "bond_order": 0.88, "charge": 0.31}, {"atoms": "Si2–O1", "group": "OH", "length_ang": 1.714, "bond_order": 0.66, "charge": -0.86, "hydrogen_bonds_accepted": 1, "angle_from_the_leaving_atom": 124}, {"atoms": "Si2–Si3", "group": "SiH₃", "length_ang": 2.358, "bond_order": 0.93, "charge": 0.32, "angle_from_the_leaving_atom": 116}, {"atoms": "Si2–Si4", "group": "SiH₃", "length_ang": 2.449, "bond_order": 0.8, "charge": 0.21, "angle_from_the_leaving_atom": 91}, {"atoms": "Si2–O6", "group": "O(Cl)", "length_ang": 1.921, "bond_order": 0.38, "charge": -0.69, "hydrogen_bonds_accepted": 1, "angle_from_the_leaving_atom": 83}], "other_changing_bonds": [{"atoms": "Si5–O6", "length_ang": 2.866, "bond_order": 0.05}, {"atoms": "O6–Cl7", "length_ang": 1.764, "bond_order": 0.93}, {"atoms": "O6–H27", "length_ang": 1.566, "bond_order": 0.17}, {"atoms": "O9–H26", "length_ang": 1.254, "bond_order": 0.38}, {"atoms": "O10–H26", "length_ang": 1.166, "bond_order": 0.46}, {"atoms": "O10–H27", "length_ang": 1.022, "bond_order": 0.67}], "other_imaginary_modes_counted_as_real_per_cm": ["13i"]}, {"point": "the products' complex", "molecules": "Si₄H₁₀O₂ + Cl⁻ + H₃O⁺ + 2 H₂O", "free_energy_at_25_C_kJ_per_mol": {"ωB97M-V": -434.8, "PBE0-D3(BJ)": -418.1, "r²SCAN-D4": -433.0, "LC-ωPBE-D3(BJ)": -427.4, "ωB97M-V in C-PCM": -433.3}, "energy_without_thermal_terms_by_ωB97M-V_kJ_per_mol": -504.0, "centre": "Si2", "centre's_charge": 1.03, "centre's_neighbours": [{"atoms": "Si2–Si5", "group": "SiH₃(O), which leaves", "length_ang": 3.117, "bond_order": 0, "charge": 1.01}, {"atoms": "Si2–O1", "group": "OH", "length_ang": 1.659, "bond_order": 0.76, "charge": -0.88, "hydrogen_bonds_accepted": 1}, {"atoms": "Si2–Si3", "group": "SiH₃", "length_ang": 2.354, "bond_order": 0.94, "charge": 0.34}, {"atoms": "Si2–Si4", "group": "SiH₃", "length_ang": 2.356, "bond_order": 0.94, "charge": 0.34}, {"atoms": "Si2–O6", "group": "O(Si)", "length_ang": 1.672, "bond_order": 0.69, "charge": -0.99, "hydrogen_bonds_accepted": 1}]}], "barrier": {"at_25_C_kJ_per_mol": {"ωB97M-V": 76.1, "PBE0-D3(BJ)": 66.7, "r²SCAN-D4": 52.7, "LC-ωPBE-D3(BJ)": 83.5, "ωB97M-V in C-PCM": 82.8}, "range_over_the_methods_kJ_per_mol": 30.8, "that_range_as_percent_of_ωB97M-V's_barrier": 40, "by_ωB97M-V_it_runs": "from the separate reactants to saddle 1", "its_parts_by_ωB97M-V_kJ_per_mol": {"energy_in_a_vacuum": 67.3, "the_continuum": -42.7, "zero_point_energy": -3.6, "thermal_enthalpy": -1.5, "minus_T_times_entropy": 56.7}, "the_same_rise_by_the_structures'_B3LYP-D4_kJ_per_mol": 74.9}, "rates": [{"celsius": 25, "barrier_by_ωB97M-V_kJ_per_mol": 76.1, "log10_of_the_rate_per_second_with_1_mol_per_L_of_etchant": {"ωB97M-V": -0.5, "PBE0-D3(BJ)": 1.1, "r²SCAN-D4": 3.6, "LC-ωPBE-D3(BJ)": -1.8, "ωB97M-V in C-PCM": -1.7}, "log10_of_the_dilute_rate_constant_from_the_separate_reactants_by_ωB97M-V_L_per_mol_s": -0.5}, {"celsius": 80, "barrier_by_ωB97M-V_kJ_per_mol": 86.9, "log10_of_the_rate_per_second_with_1_mol_per_L_of_etchant": {"ωB97M-V": 0.0, "PBE0-D3(BJ)": 1.4, "r²SCAN-D4": 3.5, "LC-ωPBE-D3(BJ)": -1.1, "ωB97M-V in C-PCM": -1.0}}], "another_path": {"mechanism": "oxidation in several steps", "points": ["the reactants' complex", {"point": "saddle 2", "what": "Between the two ends of its descents, Si2–O6 forms, H21 moves from O6 to O10 and H27 moves from O10 to O8.", "unstable_mode_per_cm": "536i", "that_mode_mostly_changes": ["O8–H27", "O10–H27"], "free_energy_at_25_C_kJ_per_mol": {"ωB97M-V": 77.7, "PBE0-D3(BJ)": 76.2, "r²SCAN-D4": 66.2, "LC-ωPBE-D3(BJ)": 80.2, "ωB97M-V in C-PCM": 87.6}, "energy_without_thermal_terms_by_ωB97M-V_kJ_per_mol": 18.9, "note": "By ωB97M-V, with the thermal terms, it lies under a neighbouring minimum, and so is no barrier from that side.", "centre": "Si2", "centre's_charge": 0.53, "centre's_neighbours": [{"atoms": "Si2–Si5", "group": "SiH₃, which leaves", "length_ang": 2.38, "bond_order": 0.9, "charge": 0.35}, {"atoms": "Si2–O1", "group": "OH", "length_ang": 1.794, "bond_order": 0.53, "charge": -0.91, "hydrogen_bonds_accepted": 1, "angle_from_the_leaving_atom": 97}, {"atoms": "Si2–Si3", "group": "SiH₃", "length_ang": 2.364, "bond_order": 0.94, "charge": 0.36, "angle_from_the_leaving_atom": 137}, {"atoms": "Si2–Si4", "group": "SiH₃", "length_ang": 2.356, "bond_order": 0.96, "charge": 0.36, "angle_from_the_leaving_atom": 108}, {"atoms": "Si2–O6", "group": "O(Cl)", "length_ang": 2.031, "bond_order": 0.34, "charge": -0.71, "hydrogen_bonds_accepted": 1, "angle_from_the_leaving_atom": 76}], "other_changing_bonds": [{"atoms": "O6–H21", "length_ang": 1.577, "bond_order": 0.17}, {"atoms": "O8–H27", "length_ang": 1.22, "bond_order": 0.41}, {"atoms": "O10–H21", "length_ang": 1.023, "bond_order": 0.67}, {"atoms": "O10–H27", "length_ang": 1.2, "bond_order": 0.43}]}, {"point": "intermediate 1", "what": "an adduct", "molecules": "Si₄H₁₀O₂Cl⁻ + H₃O⁺ + 2 H₂O", "free_energy_at_25_C_kJ_per_mol": {"ωB97M-V": 79.7, "PBE0-D3(BJ)": 79.1, "r²SCAN-D4": 68.9, "LC-ωPBE-D3(BJ)": 83.9, "ωB97M-V in C-PCM": 91.6}, "energy_without_thermal_terms_by_ωB97M-V_kJ_per_mol": 14.9, "centre": "Si2", "centre's_charge": 0.54, "centre's_neighbours": [{"atoms": "Si2–Si5", "group": "SiH₃, which leaves", "length_ang": 2.385, "bond_order": 0.89, "charge": 0.34}, {"atoms": "Si2–O1", "group": "OH", "length_ang": 1.815, "bond_order": 0.51, "charge": -0.9, "hydrogen_bonds_accepted": 1, "angle_from_the_leaving_atom": 95}, {"atoms": "Si2–Si3", "group": "SiH₃", "length_ang": 2.356, "bond_order": 0.95, "charge": 0.35, "angle_from_the_leaving_atom": 109}, {"atoms": "Si2–Si4", "group": "SiH₃", "length_ang": 2.368, "bond_order": 0.94, "charge": 0.35, "angle_from_the_leaving_atom": 137}, {"atoms": "Si2–O6", "group": "O(Cl)", "length_ang": 1.956, "bond_order": 0.38, "charge": -0.72, "hydrogen_bonds_accepted": 1, "angle_from_the_leaving_atom": 77}]}, {"point": "saddle 3", "what": "Between the two ends of its descents, Si5–O6 forms, Si2–Si5 breaks and O6–Cl7 breaks.", "unstable_mode_per_cm": "59i", "that_mode_mostly_changes": ["Si5–O6", "Si2–O6", "O6–Cl7"], "free_energy_at_25_C_kJ_per_mol": {"ωB97M-V": 82.8, "PBE0-D3(BJ)": 74.4, "r²SCAN-D4": 58.5, "LC-ωPBE-D3(BJ)": 94.9, "ωB97M-V in C-PCM": 93.2}, "energy_without_thermal_terms_by_ωB97M-V_kJ_per_mol": 21.6, "centre": "Si2", "centre's_charge": 0.69, "centre's_neighbours": [{"atoms": "Si2–Si5", "group": "SiH₃, which leaves", "length_ang": 2.39, "bond_order": 0.85, "charge": 0.31}, {"atoms": "Si2–O1", "group": "OH", "length_ang": 1.717, "bond_order": 0.66, "charge": -0.87, "hydrogen_bonds_accepted": 1, "angle_from_the_leaving_atom": 127}, {"atoms": "Si2–Si3", "group": "SiH₃", "length_ang": 2.354, "bond_order": 0.93, "charge": 0.33, "angle_from_the_leaving_atom": 115}, {"atoms": "Si2–Si4", "group": "SiH₃", "length_ang": 2.444, "bond_order": 0.8, "charge": 0.22, "angle_from_the_leaving_atom": 90}, {"atoms": "Si2–O6", "group": "O(Cl)", "length_ang": 1.897, "bond_order": 0.4, "charge": -0.69, "hydrogen_bonds_accepted": 1, "angle_from_the_leaving_atom": 81}], "other_changing_bonds": [{"atoms": "Si5–O6", "length_ang": 2.809, "bond_order": 0.06}, {"atoms": "O6–Cl7", "length_ang": 1.793, "bond_order": 0.91}]}, "the products' complex"], "barrier_at_25_C_kJ_per_mol": {"ωB97M-V": 82.8, "PBE0-D3(BJ)": 79.1, "r²SCAN-D4": 68.9, "LC-ωPBE-D3(BJ)": 94.9, "ωB97M-V in C-PCM": 93.2}}, "net_reaction": {"about": "That bond's reaction with the neutral reagent, between separate molecules in the continuum with no explicit water, each at 1 mol/L but for water, which is pure. The path's own products may differ from these, as by taking up water. Against eight measured equilibria, ωB97M-V's net reactions are 28 kJ/mol (109%) too favourable for the four in which HF replaces a borate's OH, and 6 (47%) off on average for the rest.", "smiles": "OCl + O[Si]([SiH3])([SiH3])[SiH3] >> Cl + O[Si]([SiH3])([SiH3])O[SiH3]", "free_energy_at_25_C_kJ_per_mol": {"ωB97M-V": -432.4, "PBE0-D3(BJ)": -405.8, "r²SCAN-D4": -421.9, "LC-ωPBE-D3(BJ)": -425.1, "CCSD(T)": -435.2, "ωB97M-V in C-PCM": -437.5}, "energy_without_thermal_terms_by_ωB97M-V_kJ_per_mol": -437.7}, "starts_in_the_search": 7619, "series": ["Si–SiH₃, with OH or SiH₃ on the centre, in which what changes is the number of SiH₃ groups on the centre", "Si(OH)–SiH₃, with SiH₃ or GeH₃ on the centre, in which what changes is the number of GeH₃ groups on the centre", "M(OH) with three M′H₃ groups, one of which leaves, in which what changes is the elements M and M′", "Si(SiH₃)(OH)R–SiH₃, in which what changes is the group R on the centre", "Si(SiH₃)₂(OH)–SiH₃ with each etchant"], "structures_ang": {"the separate cluster": ["O 1.769 0.957 -0.796", "Si 0.400 0.199 -0.180", "Si 0.738 -2.098 -0.523", "Si 0.139 0.630 2.121", "Si -1.545 0.896 -1.312", "H 1.812 1.925 -0.749", "H 1.955 -2.570 0.191", "H -0.440 -2.839 0.001", "H 0.890 -2.403 -1.970", "H 1.317 0.153 2.893", "H -0.026 2.088 2.373", "H -1.073 -0.075 2.619", "H -1.761 2.358 -1.143", "H -2.724 0.178 -0.758", "H -1.449 0.602 -2.767"], "the reactants' complex": ["O -0.067 1.180 -0.678", "Si 0.513 -0.274 -1.289", "Si 2.557 0.033 -2.419", "Si -1.108 -1.033 -2.809", "Si 0.799 -1.880 0.410", "O 1.194 2.144 1.530", "Cl 2.860 1.782 1.566", "O 0.129 0.757 3.380", "O -2.680 1.290 0.193", "O -2.227 -0.155 2.466", "H -3.229 0.833 -0.463", "H 2.945 -1.245 -3.075", "H 3.646 0.436 -1.491", "H 2.422 1.081 -3.467", "H -0.680 -2.346 -3.361", "H -1.278 -0.075 -3.934", "H -2.421 -1.203 -2.132", "H 1.426 -3.092 -0.182", "H 1.682 -1.370 1.491", "H -0.504 -2.272 1.011", "H 0.410 1.574 0.094", "H -0.069 1.294 4.164", "H -0.753 0.417 3.057", "H 0.779 1.592 2.300", "H -1.771 1.288 -0.190", "H -2.438 0.328 1.625", "H -2.134 -1.084 2.204"], "saddle 1": ["O -0.143 1.431 0.785", "Si 0.357 0.765 -0.713", "Si 1.732 2.052 -2.132", "Si -1.712 1.603 -1.718", "Si -0.133 -1.447 -1.433", "O 1.842 -0.099 0.148", "Cl 3.028 0.889 1.002", "O -2.136 -0.030 1.959", "O -0.854 -2.254 2.436", "O 1.477 -2.035 1.824", "H 0.516 1.400 1.497", "H 1.766 3.474 -1.680", "H 1.131 2.058 -3.497", "H 3.145 1.601 -2.275", "H -1.923 1.170 -3.135", "H -2.960 1.204 -0.993", "H -1.751 3.101 -1.761", "H -0.245 -1.365 -2.917", "H -1.472 -1.841 -0.912", "H 0.804 -2.561 -1.122", "H 1.766 -2.859 1.396", "H -1.469 0.578 1.552", "H -2.445 0.423 2.759", "H -1.359 -1.387 2.286", "H -0.922 -2.455 3.384", "H 0.353 -2.133 2.118", "H 1.608 -1.283 1.145"], "the products' complex": ["O 0.835 0.788 -1.183", "Si -0.346 1.148 -0.075", "Si -2.500 0.898 -0.989", "Si 0.124 3.319 0.709", "Si 0.423 -0.006 2.717", "O -0.239 0.062 1.192", "Cl -0.116 -0.956 -3.486", "O -0.966 -2.579 0.448", "O 2.612 -1.169 -0.336", "O 0.866 -2.753 -1.320", "H 0.559 0.257 -1.981", "H -2.603 1.580 -2.304", "H -2.861 -0.536 -1.138", "H -3.472 1.530 -0.056", "H -0.314 4.300 -0.319", "H -0.611 3.593 1.973", "H 1.580 3.500 0.950", "H -0.670 0.011 3.715", "H 1.307 1.169 2.910", "H 1.196 -1.262 2.830", "H -0.838 -1.650 0.738", "H -1.852 -2.601 0.052", "H 0.106 -2.740 -0.618", "H 3.469 -1.164 -0.790", "H 2.159 -0.336 -0.604", "H 0.520 -2.220 -2.112", "H 1.631 -2.183 -0.922"], "saddle 2": ["O -1.246 0.787 1.598", "Si -0.034 1.007 0.295", "Si 1.491 -0.222 1.620", "Si 0.286 3.338 0.433", "Si -1.507 0.565 -1.522", "O 1.197 0.811 -1.308", "Cl 2.780 1.504 -1.281", "O -0.271 -3.009 -0.546", "O -1.897 -1.831 1.157", "O 1.426 -1.744 -1.717", "H -2.052 1.322 1.529", "H 1.989 0.663 2.713", "H 2.684 -0.748 0.907", "H 0.835 -1.380 2.288", "H -0.953 3.975 0.970", "H 1.391 3.722 1.356", "H 0.567 3.969 -0.885", "H -1.521 1.737 -2.441", "H -1.195 -0.632 -2.349", "H -2.904 0.393 -1.027", "H 1.373 -0.733 -1.573", "H -0.860 -2.507 0.109", "H -0.866 -3.396 -1.210", "H -1.871 -2.330 1.988", "H -1.713 -0.889 1.413", "H 2.298 -2.035 -1.400", "H 0.573 -2.339 -1.117"], "intermediate 1": ["O -1.617 0.986 -0.894", "Si 0.160 0.621 -0.826", "Si 0.808 1.806 -2.757", "Si 0.211 1.931 1.146", "Si -0.088 -1.688 -1.369", "O 1.938 -0.111 -0.470", "Cl 3.293 0.961 -0.336", "O -2.574 -0.640 1.012", "O -0.808 -1.532 2.557", "O 1.621 -1.347 1.915", "H -2.059 0.770 -1.730", "H -0.302 1.783 -3.755", "H 2.009 1.235 -3.427", "H 1.096 3.244 -2.486", "H -1.008 1.709 1.975", "H 1.382 1.723 2.038", "H 0.197 3.375 0.772", "H 0.205 -2.656 -0.278", "H 0.795 -2.050 -2.514", "H -1.487 -1.959 -1.813", "H 1.995 -2.240 1.852", "H -2.295 -0.012 0.282", "H -3.050 -1.364 0.576", "H -0.902 -1.037 3.390", "H 0.192 -1.441 2.240", "H -1.510 -1.145 1.870", "H 1.799 -0.919 1.032"], "saddle 3": ["O -0.100 1.600 1.210", "Si -0.074 1.128 -0.441", "Si 0.732 2.678 -2.020", "Si -2.402 1.859 -0.591", "Si -0.683 -1.006 -1.329", "O 1.574 0.223 -0.197", "Cl 2.987 1.152 0.401", "O 1.145 -3.978 0.762", "O -0.659 -0.628 2.774", "O 1.434 -1.591 1.675", "H 0.771 1.690 1.631", "H 2.059 2.371 -2.625", "H 0.822 4.040 -1.420", "H -0.253 2.768 -3.136", "H -2.537 3.342 -0.431", "H -3.089 1.537 -1.881", "H -3.265 1.266 0.479", "H -1.217 -0.704 -2.687", "H -1.809 -1.560 -0.523", "H 0.321 -2.095 -1.481", "H 1.325 -2.541 1.307", "H 1.941 -4.522 0.879", "H -1.480 -1.066 2.498", "H -0.642 0.229 2.283", "H 1.001 -3.945 -0.199", "H 0.572 -1.307 2.167", "H 1.527 -0.940 0.895"]}, "run_times": ["search by a learned potential (OrbMol-v2) plus a model of solvation (27 atoms): 686 s on 32 vCPUs (Intel Xeon).", "convergence of saddles, with the descents to their ends, by B3LYP-D4 in C-PCM water, in PySCF, 3 runs (27 atoms): 862 to 1,122 s each on 8 vCPUs (AMD EPYC, Intel Xeon).", "relaxation of the lowest candidates by B3LYP-D4 in C-PCM water, in PySCF, 3 runs (27 atoms): 486 to 788 s each on 8 vCPUs (AMD EPYC, Intel Xeon).", "vibrations by B3LYP-D4 in C-PCM water, in PySCF, 6 runs (27 atoms): 418 to 578 s each on 32 vCPUs (AMD EPYC, Intel Xeon).", "search by a learned potential (OrbMol-v2) plus a model of solvation, 3 runs (12 to 16 atoms): 21 to 254 s each on 16 vCPUs (AMD EPYC).", "relaxation of the lowest candidates by B3LYP-D4 in C-PCM water, in PySCF, 5 runs (2 to 16 atoms): 16 to 224 s each on 4 vCPUs (AMD EPYC).", "vibrations by B3LYP-D4 in C-PCM water, in PySCF, 2 runs (15 to 16 atoms): 125 to 168 s each on 16 vCPUs (AMD EPYC, Intel Xeon).", "vibrations by B3LYP-D4 in C-PCM water, in PySCF, 3 runs (2 to 12 atoms): 7 to 210 s each on 4 vCPUs (AMD EPYC).", "search by a learned potential (OrbMol-v2) plus a model of solvation, 2 runs (2 to 3 atoms): 9 to 51 s each on 4 vCPUs (AMD EPYC).", "def2-TZVPD single points in PySCF, in four functionals in SMD water, and in ωB97M-V also in C-PCM and a vacuum, 11 runs (2 to 27 atoms): 9 to 1,403 s each on 4 vCPUs (AMD EPYC)."]}